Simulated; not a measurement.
{"formula": "NaBa3RuO6", "space_group": "R-3c", "property": "altermagnetism and spin splitting", "method": {"name": "r²SCAN", "program": "dft", "known_error": "Its classing of a given order agreed with a second analysis for all 137 antiferromagnets in our tests, and r²SCAN overstated the largest splitting by 40% in the one metal that we set against photoemission (Yang et al., arXiv:2405.12575)."}, "notes": ["A mean splitting is over a k-mesh with points where symmetry allows no splitting, which in our tests made it typically 5% too low, and can hide most of a small one.", "The remaining notes are on the crystal's structure and ground state.", "r²SCAN can choose the wrong magnetic order, or give one to a crystal that really has none."], "caution": "The crystal's structure or ground state is in some doubt; see the notes after the results.", "values": {"is_altermagnet": true, "largest_spin_moment_within_a_sphere_μB": 1.59, "wave_type": "g", "mean_splitting_in_the_top_1_eV_of_filled_states_eV": 0.006, "mean_splitting_in_the_bottom_1_eV_of_empty_states_eV": 0.003, "largest_splitting_in_those_filled_states_eV": 0.053, "is_clearly_below_other_sorts_of_order": true, "best_other_order_less_best_altermagnet_meV_per_magnetic_atom": 5.0}, "structure": {"cell": {"a": 10.145, "c": 11.867}, "sites": [["Na", "6a", 0, 0, 0.25], ["Ba", "18e", 0.3565, 0, 0.25], ["Ru", "6b", 0, 0, 0], ["O", "36f", 0.0173, 0.1664, 0.4017]], "relaxed_in": "r²SCAN", "starting_structure": "a measured one from the Crystallography Open Database"}, "ground_state": {"method": "r²SCAN", "program": "dft", "energy_above_hull_meV_per_atom": 0, "magnetic_order": "antiferromagnetic"}, "notes_on_the_results": {"notes": ["In the calculated order, spins are opposed in all of the Ru–Ru pairs at 5.93 Å and in all at 6.18 Å. The real crystal's pattern can be another.", "It is an altermagnet, of g-wave type. No translation or inversion takes one spin's atoms to the other's, but a twofold rotation does. So the two spins' bands are split, with a sign that changes across four surfaces through Γ. Of the orders that were searched, the best that isn't an altermagnet lies 5 meV per Ru higher. That compares the best order of each sort on the structure and k-points of the search's rougher runs, and so leaves out what each gains by relaxing. An order that alternates from cell to cell is no altermagnet. For each of the 3 distinct ways to double the cell, the one that is most like this order was also run, with no atom moved from this order's own relaxed structure. The lowest of those, which alternates across the (101) planes, lies 7.5 meV per Ru higher. The energy that is given for the best other order counts the lowest of the doubled cells too.", "The splittings leave out spin–orbit coupling, and are between each band and the same band of the other spin at its k-point. The largest splitting found in the top 1 eV of the filled states is 0.053 eV, between −0.78 and −0.72 eV from the valence top, at a point near k = (0.5, 0.2, 0.21). Bands are paired in order of energy, which understates a splitting where they cross. Here k is in the reciprocal axes of the conventional cell.", "The remaining notes are on the crystal's structure and ground state.", "Without a U, the gap in r²SCAN of a compound with moments on an open d shell can be several times too narrow.", "The ground state leaves out spin–orbit coupling, which is strong on Ru, and can change or remove the moments, and with them the order and any gap."]}, "run_times": {"this_property": ["r²SCAN single point, 4 runs (spin-polarised): from 12 s (22 atoms, 4×4×4 k-mesh) to 35 s (44 atoms, 32 k-points) on 16 vCPUs (AMD EPYC), summing to 90 s."]}}